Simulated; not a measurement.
{"material": "amorphous Co₇₇B₁₂Fe₁₁", "nominal_atomic_percent": {"B": 12.0, "Co": 77.0, "Fe": 11.0}, "how_its_cells_were_made": "The learned potential PET-OMat-S 1.0 cooled 4 melts of about 100 atoms (starting temperature 2800 to 3100 K) at 76 to 85 K/ps, with its pressure corrected to DFT's, to 45% of their starting temperature, and then to 300 K in a few ps. VASP, in r²SCAN at one k-point, with collinear spin from a ferromagnetic start, then relaxed each glass's atoms and volume at 0 K. So fast a quench leaves more disorder than a real glass has, and the composition may really crystallise or unmix.", "cell": "Number 3 of 4. One cell's values scatter about the glass's.", "atoms_in_the_cell": {"B": 12, "Co": 76, "Fe": 11}, "structure": {"method": "A learned potential's quench, relaxed in r²SCAN by VASP.", "cubic_cell_side_angstrom": 10.094, "positions_angstrom": {"B": [[3.23, 6.38, 3.76], [8.39, 7.02, 1.46], [0.7, 4.41, 4.79], [0.2, 2.06, 8.17], [4.78, 9.37, 4.81], [3.32, 6.1, 7.24], [4.07, 1.3, 2.29], [0.11, 5.76, 9.57], [1.71, 9.13, 0.73], [0.22, 8.49, 4.37], [5.26, 4.04, 2.65], [4.97, 3.29, 5.77]], "Co": [[8.75, 4.88, 5.32], [6.57, 8.07, 1.83], [3.99, 4.44, 4.2], [7.71, 2.35, 3.59], [2.91, 2.16, 5.75], [3.01, 9.58, 9.13], [5.12, 0.11, 8.43], [3.24, 3.87, 7.32], [4.91, 5.17, 6.52], [8.77, 7.39, 4.9], [1.17, 0.47, 4.94], [8.41, 2.87, 7.87], [2.34, 7.34, 2.01], [2.17, 8.09, 4.69], [6.14, 5.95, 8.57], [0.17, 7.57, 0.75], [5.46, 10.09, 2.92], [5.98, 2.16, 1.79], [5.01, 1.22, 6.22], [7.11, 4.6, 6.98], [10.02, 1.56, 2.9], [8.99, 0.05, 4.38], [4.57, 7.68, 0.44], [7.09, 0.77, 7.52], [5.83, 9.9, 0.56], [3.91, 5.61, 1.64], [8.26, 6.67, 9.57], [8.93, 8.53, 2.71], [5.52, 6.15, 3.31], [7.88, 6.12, 3.2], [6.33, 6.0, 0.89], [3.42, 1.69, 8.07], [0.94, 3.29, 1.54], [0.8, 3.48, 6.75], [1.8, 2.73, 3.85], [3.29, 0.32, 3.94], [0.1, 7.28, 8.3], [1.66, 5.37, 0.73], [3.38, 9.64, 6.41], [3.5, 3.23, 2.05], [7.66, 4.23, 9.64], [9.5, 4.03, 3.2], [0.18, 3.61, 9.44], [4.25, 8.1, 3.16], [3.54, 9.56, 1.45], [4.97, 2.25, 3.97], [8.07, 6.96, 7.19], [4.16, 1.56, 0.19], [9.3, 0.98, 6.71], [4.35, 7.72, 8.07], [6.61, 6.48, 5.53], [9.24, 5.08, 7.85], [5.72, 8.86, 6.52], [10.02, 0.12, 1.08], [8.6, 9.09, 8.24], [0.16, 8.83, 6.38], [8.23, 8.93, 0.38], [6.75, 1.79, 9.68], [2.39, 5.43, 5.54], [1.64, 5.35, 8.19], [6.42, 4.29, 4.47], [9.28, 5.16, 1.18], [1.88, 4.97, 3.11], [6.72, 0.52, 4.8], [9.62, 2.51, 5.03], [1.45, 1.47, 9.71], [8.69, 2.62, 1.16], [2.07, 1.26, 1.87], [7.2, 4.17, 2.12], [2.29, 7.37, 9.64], [6.5, 8.27, 8.93], [7.13, 2.53, 5.89], [4.26, 7.24, 5.49], [0.68, 9.35, 9.03], [7.87, 9.08, 6.13], [8.96, 1.08, 9.33]], "Fe": [[6.62, 8.32, 4.1], [0.36, 6.3, 6.06], [1.27, 9.31, 2.81], [5.56, 3.03, 8.04], [5.28, 3.89, 0.32], [2.13, 7.81, 7.18], [7.72, 0.46, 2.09], [3.93, 5.59, 9.23], [0.24, 6.63, 3.1], [1.5, 0.7, 7.3], [2.76, 3.49, 9.71]]}}, "density": {"method": "The volume that VASP's r²SCAN gave after the learned potential's quench.", "known_error": "Against 31 measured amorphous metals it was 3% high on average, and its root-mean-square error in a change was 9%.", "g_per_cm3": 8.43}}